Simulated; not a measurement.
{"formula": "C6H12N5NaO5", "space_group": "P-1", "property": "effective masses", "method": {"name": "r²SCAN+rVV10 without spin–orbit coupling or phonons, as the bare bands' conductivity masses, averaged over each edge's carriers at 300 K", "program": "The DFT code and BoltzTraP2 26.3.1"}, "notes": ["A carrier's mass is the harmonic mean over directions.", "The distance to the next band is the least at one k-point, among the states within 0.1 eV of the edge.", "A density-of-states mass gives the effective density of states at 300 K, and can lie under the conductivity mass where a band isn't parabolic.", "Values are capped at 50 mₑ. A heavier mass is only rough, and the interpolation's noise can make it far too light.", "Coordinates of k are in the reciprocal axes of the conventional cell.", "The remaining notes are on the crystal's structure and ground state.", "In a crystal of molecules, the gap in r²SCAN+rVV10 was typically 35 to 45% narrower than by G₀W₀ in our tests."], "values": {"electron_mass_mₑ": 9.9, "electron_masses_by_direction_mₑ": {"at 12° from the normal to the bc plane": 4.2, "at 27° from [01−1]": 26, "at 10° from [011]": 34}, "electron_density_of_states_mass_mₑ": 8.7, "effective_density_of_conduction_states_at_300_K_per_cm3": 6.4e+20, "conduction_bottom_at": "zone-boundary point k = (0, 0, 0.5)", "distance_to_the_next_conduction_band_eV": 0.0, "hole_mass_mₑ": 12, "hole_masses_by_direction_mₑ": {"along b": 4.2, "at 3° from [10−1]": "over 50", "at 30° from the normal to the bc plane": "over 50"}, "hole_density_of_states_mass_mₑ": 12, "effective_density_of_valence_states_at_300_K_per_cm3": 1.1e+21, "valence_top_at": "zone-boundary point k = (0, 0.5, 0.5)", "distance_to_the_next_valence_band_eV": 0.25}, "structure": {"cell": {"a": 6.812, "b": 7.227, "c": 12.032, "alpha": 79.56, "beta": 83.66, "gamma": 65.34}, "sites": [["Na", "2i", 0.0545, 0.1639, 0.0587], ["C", "2i", 0.136, 0.7056, 0.6292], ["C", "2i", 0.2499, 0.7546, 0.5356], ["C", "2i", 0.4115, 0.2237, 0.5535], ["C", "2i", 0.4362, 0.5982, 0.7411], ["C", "2i", 0.4446, 0.3551, 0.3505], ["C", "2i", 0.464, 0.7259, 0.5436], ["O", "2i", 0.119, 0.58, 0.819], ["O", "2i", 0.1251, 0.6317, 0.1124], ["O", "2i", 0.1655, 0.9117, 0.2191], ["O", "2i", 0.2509, 0.9202, 0.9343], ["O", "2i", 0.3264, 0.3062, 0.0035], ["N", "2i", 0.1581, 0.1746, 0.6534], ["N", "2i", 0.2132, 0.2311, 0.5477], ["N", "2i", 0.2291, 0.628, 0.7305], ["N", "2i", 0.3155, 0.1346, 0.7209], ["N", "2i", 0.478, 0.1636, 0.6603], ["H", "2i", -0.0292, 0.7249, 0.6266], ["H", "2i", 0.0304, 0.5803, 0.1628], ["H", "2i", 0.0567, 0.8898, 0.2749], ["H", "2i", 0.1549, 0.7263, 0.1506], ["H", "2i", 0.1681, 0.8155, 0.4566], ["H", "2i", 0.2813, -0.0008, 0.8643], ["H", "2i", 0.2934, 0.882, 0.2624], ["H", "2i", 0.2757, 0.4213, 0.0472], ["H", "2i", 0.2792, 0.3776, 0.9276], ["H", "2i", 0.2783, 0.385, 0.3392], ["H", "2i", 0.3941, 0.8362, 0.965], ["H", "2i", 0.4977, 0.5352, 0.8248]], "relaxed_in": "r²SCAN+rVV10", "starting_structure": "a measured one from the Crystallography Open Database"}, "ground_state": {"method": "r²SCAN+rVV10", "program": "dft", "energy_above_hull_meV_per_atom": 233, "magnetic_order": "none"}, "notes_on_the_results": {"notes": ["Holes, whose edge lies at the zone-boundary point k = (0, 0.5, 0.5): 4.20 mₑ along b, 270 at 3° from [10−1] and 4600 at 30° from the normal to the bc plane, with a harmonic mean of 12.4. Their density-of-states mass, with all bands and valleys, is 12.3 mₑ. At the edge's own wavevector, the next band lies 0.47 eV lower. Among the states within 0.1 eV of the edge, that vertical distance falls to about 0.25 eV.", "The remaining notes are on the crystal's structure and ground state.", "Its volume ends 7% smaller than in the measured structure from which it began. The calculation leaves out thermal and zero-point expansion."], "on_the_method": {"known_error": "We have no test on crystals of molecules or on bands as narrow as its electrons' and holes', whose masses depend strongly on the functional, and whose real carriers often hop as small polarons."}}, "run_times": {"this_property": ["r²SCAN+rVV10 single point with band energies, 5 runs (58 atoms, 18 k-points): from 30 s (bands at 106 k-points) to 50 s (bands at 56 k-points) on 16 vCPUs, summing to 3.4 min.", "BoltzTraP2, band interpolation and Boltzmann transport (58 atoms, 4 bands, 424 irreducible k-points): 4 s on 4 vCPUs (AMD EPYC).", "Together these used 55 vCPU-minutes."]}}